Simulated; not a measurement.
{"step": "Rh(hfac)(CO)2* → Rh(CO)2* + hfac*", "covered_by": "Si*, 16 in the cell, or 10.2 a nm²", "abbreviations": {"hfac": "hexafluoroacetylacetonate, C5HO2F6"}, "face": "Rh(111)", "about": "Part of a network of reactions for the thermal atomic layer deposition of Rh on itself. The slab was cut from the crystal at rev-vdW-DF2's lattice (a = 3.811 Å), and is 6.6 Å thick, with its lowest 50% of atoms held. In rev-vdW-DF2's tests of this slab with Cl, CO and an adatom, a finer k-mesh than the energies' moved an energy of adsorption by up to 0.01 eV (0.6%), a wider cell (where the site was the same) by 0.04 eV (2.1%), and more held layers by 0.06 eV (3.0%), where the percentages are of those energies' mean size. The clean slab has no moment in rev-vdW-DF2, but r²SCAN+rVV10 has a magnetic state that is 3 meV an atom lower, which isn't used.", "method": "Plane-wave PAW DFT in our DFT code. rev-vdW-DF2 made the structures and vibrations, from starts that learned potentials proposed, and r²SCAN+rVV10, optB88-vdW and RPBE are single points on those structures. optB88-vdW is close kin to rev-vdW-DF2, so their agreement shows little. RPBE has no dispersion, so it binds large fragments too weakly, to the slab and to each other. A star marks what is adsorbed. Energies are electronic, with no zero-point energy unless they say so. PET-MAD ran with D3 dispersion. The slab is Rh100, with its lowest 50 atoms held, in a cell of 1.57 nm² by 27.5 Å, with a dipole correction. Its k-mesh is 2×2 shifted for structures and 3×3 for energies, which are extrapolated from a Gaussian smearing of 0.2 eV. Each energy had a search for lower electronic states. rev-vdW-DF2's also tested for a magnet, and the other methods have spin only where it found one. In a bond or a structure the slab's atoms are marked (s) and the layer's (l), and z is from the slab's highest atom under the layer alone. Atoms count as bonded within 1.22 times the sum of their covalent radii plus 0.1 Å, and hollows of different stacking aren't told apart. Wavenumbers are with the slab held still, so by the reduced mass the stretch of a bond to one of its atoms is too low, by up to about half where that atom is much the lighter. The layer is held still too, so the stretch of a heavy atom's bond to one of its light atoms can be several times too low. The layer serves as the surface. Its atoms stay near their places in the lowest arrangement found in which all touch the slab, and none of the slab's moves by over about 1.8 Å. Each energy is taken against that layer alone. Whatever the equation names is added to the whole layer. Whether such a layer would form, or last at a process's temperature, isn't tested here. Each reactant and product is at its lowest found, in a cell of its own with the whole layer.", "the_layer_alone_in_rev-vdW-DF2": {"copies_by_their_bonds": {"Si to 3 Rh": 16}, "contacts_of_bonding_length_between_copies": {"Si–Si": 19}}, "search": "The learned potential PET-MAD began 32 scans, and refined the lowest. DFT tried 3 of its lowest paths, and a lower one may exist. Moves between sites are taken to be faster than the step.", "known_errors": ["Against 15 barriers of small molecules on Ru, Rh, Ir and NiAl, derived from measurements (three are those of functionals that match molecular beams, one of them RPBE), the mean absolute error was 0.41 eV (46% of the mean size) in rev-vdW-DF2, 0.50 (55%) in r²SCAN+rVV10, 0.35 (39%) in optB88-vdW and 0.16 (18%) in RPBE. On average rev-vdW-DF2 put the 7 from the gas 0.56 eV (77%) too low, the 5 splittings on the surface 0.29 eV (31%) too low and the 3 recombinations 0.28 eV (22%) too high. In rev-vdW-DF2, 29 differences between them of over 0.2 eV (0.87 on average) were 58% off, and 86% had the right sign. So rev-vdW-DF2 missed our pass mark (0.2 eV and 25%, with differences under 50% off and 85% right in sign). RPBE met it. Trends between faces are barely tested. No measured case had a halogen, a precursor or a large ligand, or was on Mo or a silicide.", "In all 26 whole reactions that were checked against tabulated enthalpies (of metal halides, carbonyls and RuO₄), all four methods put the way from the gaseous precursor to the film too far uphill, by a mean 1.6 to 1.9 eV a molecule (47% to 57% of the mean size). Their spread doesn't show this error, and how it's shared among the steps is unknown.", "That check is of clean faces. Among spectators only two values were checked, water's binding among O on Ru and CO's barrier to burning among O on Rh (with 0.44 of a layer, against the measured 0.5), and the mean absolute error was 0.18 eV (20% of the mean size) in rev-vdW-DF2, 0.33 (37%) in r²SCAN+rVV10, 0.18 (21%) in optB88-vdW and 0.27 (30%) in RPBE. These are too few for a pass.", "A lower arrangement may exist. A fragment that is no step's reactant has seldom had such a start.", "Of 161 random states and tops on covered faces, a search twice as long from another seed found one lower by over 0.1 eV for 29 (18%), by 1.12 eV at most, and only a higher one for 25. It found one for 1 of the 2 that had none.", "In 14 random cases with no spin in the narrower cells, VASP's r²SCAN+rVV10 gave the saddles' heights over their two ends within 0.008 eV of this program's on average (1.0% of their mean size), and 0.04 eV at worst."], "outcome": "The top is a saddle that was converged on DFT's forces, with a negative curvature along its mode. DFT relaxations from its two sides gave the structures before and after it. Those could stop at 0.05 eV/Å, so either may be a shelf and no true minimum.", "top_above_the_reactants_eV": {"covered": {"rev-vdW-DF2": 0.23, "r²SCAN+rVV10": 0.27, "optB88-vdW": 0.28, "RPBE": 0.18, "range": "0.10 eV, 42% of their mean size (0.05 eV without RPBE)"}, "clean": {"rev-vdW-DF2": 0.87, "r²SCAN+rVV10": 0.89, "optB88-vdW": 0.9, "RPBE": 0.88}}, "top_above_the_free_molecule_eV": {"covered": {"rev-vdW-DF2": -2.75, "r²SCAN+rVV10": -3.56, "optB88-vdW": -2.87, "RPBE": -0.89, "range": "2.67 eV, 106% of their mean size (0.81 eV without RPBE)", "signs": "agree"}, "clean": {"rev-vdW-DF2": -2.52, "r²SCAN+rVV10": -3.37, "optB88-vdW": -2.52, "RPBE": 0.47}}, "rise_of_the_top_from_the_clean_face_eV": {"rev-vdW-DF2": -0.23, "r²SCAN+rVV10": -0.19, "optB88-vdW": -0.35, "RPBE": -1.36, "range": "1.17 eV, 220% of their mean size (0.16 eV without RPBE)", "signs": "agree"}, "rates": {"about": "By transition-state theory, at kT/h over the highest in free energy of the top and the two sides, with no tunnelling, diffusion or count of equivalent paths. Where two fragments meet, a constant is per site, and is to be multiplied by both coverages. The adsorbate's atoms vibrate harmonically on a rigid slab, with imaginary modes and those under 50 cm⁻¹ raised to that, which understates the entropy of what is loosely bound. They leave out the layer's own vibrations and the entropy of its arrangements. The products apart have no energy here, so no rise to them is counted.", "°C": [200, 300, 400], "forward": {"rev-vdW-DF2_zero_point_change_to_the_top_eV": -0.03, "rev-vdW-DF2_prefactor_over_the_top_at_300_°C_per_s": "8.9e+12", "log10_rate_constant_per_s": {"rev-vdW-DF2": [10.7, 11.2, 11.5], "r²SCAN+rVV10": [10.3, 10.8, 11.2], "optB88-vdW": [10.2, 10.7, 11.1], "RPBE": [11.3, 11.6, 11.8], "range": [1.1, 0.9, 0.7], "range_without_RPBE": [0.5, 0.5, 0.4]}}, "from_the_gas": {"about": "Of an ideal gas that is trapped at every collision, and then either leaves or takes this step, on 15 sites a nm².", "collisions_per_site_and_s_at_10_Pa": [4200.0, 3800.0, 3500.0], "log10_chance_per_collision": {"rev-vdW-DF2": [0.0, 0.0, 0.0], "r²SCAN+rVV10": [0.0, 0.0, 0.0], "optB88-vdW": [0.0, 0.0, 0.0], "RPBE": [0.0, 0.0, -0.1], "range": [0.0, 0.0, 0.1], "range_without_RPBE": [0.0, 0.0, 0.0]}}}, "in_rev-vdW-DF2": {"apart": {"Rh(hfac)(CO)2*": "Rh to 1 Si; O to 1 Si (×2); C to 1 Si"}, "along_the_path": {"before": {"eV_against_the_top_on_the_structures_mesh": -0.16, "parting_Rh1–O6_Å": 2.22, "bonded": "Rh to 1 Si; O to 1 Si (×2); C to 1 Si"}, "top": {"eV_against_the_top_on_the_structures_mesh": 0.0, "parting_Rh1–O6_Å": 2.39, "bonded": "Rh to 2 Si; O to 1 Si (×2); C to 1 Si"}, "after": {"eV_against_the_top_on_the_structures_mesh": -1.31, "parting_Rh1–O6_Å": 3.66, "bonded": "Rh to 3 Si; O to 1 Si (×2); C to 1 Si"}}, "at_the_top": {"bonds_to_the_slab_Å": {"Rh1–Si(l)": [2.32, 3.02], "O6–Si(l)": [1.71], "C7–Si(l)": [2.02], "O11–Si(l)": [1.67]}, "own_bonds_Å": {"Rh1–C2": 1.96, "C2–O3": 1.15, "Rh1–C4": 1.84, "C4–O5": 1.16, "Rh1–O6": 2.39, "O6–C7": 1.45, "C7–C8": 1.49, "C8–C10": 1.34, "C10–O11": 1.36, "C10–C12": 1.52, "C12–F13": 1.36, "C12–F14": 1.35, "C12–F15": 1.36, "C7–C16": 1.54, "C16–F17": 1.35, "C16–F18": 1.35, "C16–F19": 1.35}, "bader_charge_e": -2.4, "bader_charges_e": {"Rh1": 0.17, "C2": 0.98, "O3": -1.09, "C4": 0.97, "O5": -1.11, "O6": -1.29, "C7": -0.04, "C8": 0.0, "C10": 0.56, "O11": -1.38, "C12": 1.76, "F13": -0.64, "F14": -0.63, "F15": -0.61, "C16": 1.75, "F17": -0.65, "F18": -0.64, "F19": -0.62}, "work_function_eV": {"the_layer_alone": 5.13, "with_it": 5.2}, "wavenumbers_cm-1": "60i 27 30 41 50 53 55 59 67 70 78 85 104 136 149 165 216 234 255 295 310 326 344 353 369 374 387 435 464 474 490 506 513 531 559 614 629 659 694 744 771 836 855 931 1007 1069 1089 1110 1117 1131 1172 1245 1342 1645 1979 2028 3092", "structure_Å": "Rh1 0.00 0.00 3.80; C2 0.58 -1.36 5.08; O3 1.07 -2.13 5.77; C4 0.85 1.47 4.49; O5 1.40 2.39 4.94; O6 -2.04 -1.11 3.24; C7 -3.45 -1.12 3.56; C8 -3.96 0.10 4.26; H9 -4.72 -0.10 5.01; C10 -3.63 1.39 4.13; O11 -2.71 1.93 3.28; C12 -4.14 2.43 5.12; F13 -4.43 3.60 4.50; F14 -5.24 2.02 5.77; F15 -3.18 2.70 6.05; C16 -3.63 -2.31 4.54; F17 -2.99 -3.42 4.10; F18 -4.94 -2.61 4.71; F19 -3.11 -2.02 5.76; Si(l) -1.50 -1.54 1.68; Si(l) -0.12 1.05 1.74; Si(l) -4.34 -1.36 1.76; Si(l) -2.86 2.30 1.66"}}, "notes": ["Rh(hfac)(CO)2* is bound differently on the clean face (Rh to 3 Rh; C to 1 Rh (×5); O to 1 Rh), so the two faces' values are of unlike states."], "notes_on_the_results": {"doubts": ["Rh(hfac)(CO)2* moves an atom of the slab or the layer by 1.2 Å, so it doesn't simply lie on the face as that was cut."]}, "run_times": ["a search for a fragment's layers with the learned potential PET-MAD (133 atoms): 6,800 s on 16 vCPUs (Intel Xeon).", "anneals by molecular dynamics, and relaxations with a learned potential, and not DFT (116 atoms): 136 s on one shared H100.", "relaxations with a learned potential, and not DFT (116 atoms): 2 s on one shared H100.", "rev-vdW-DF2 relaxation of a slab in our DFT code, 4 runs (116 atoms): 105 to 143 s each on 16 vCPUs (AMD EPYC, Intel Xeon).", "rev-vdW-DF2 single point on a slab in our DFT code, with a search for lower electronic states, 3 runs (116 atoms): 72 to 1,750 s each on 16 vCPUs (AMD EPYC, Intel Xeon).", "a search for a fragment's poses with the learned potential PET-MAD (135 atoms): 3,705 s on 16 vCPUs (AMD EPYC).", "a search for a step's saddles with the learned potential PET-MAD (135 atoms): 2,676 s on 16 vCPUs (AMD EPYC).", "rev-vdW-DF2 search for a saddle and its ends in our DFT code, with the learned potential PET-MAD choosing the steps (135 atoms): 2,068 s on 16 vCPUs (Intel Xeon).", "r²SCAN+rVV10 single point on a slab in our DFT code, with a search for lower electronic states, 2 runs (116 to 135 atoms): 1,183 to 1,554 s each on 16 vCPUs (Intel Xeon).", "optB88-vdW single point on a slab in our DFT code, with a search for lower electronic states, 2 runs (116 to 135 atoms): 141 to 240 s each on 16 vCPUs (AMD EPYC, Intel Xeon).", "RPBE single point on a slab in our DFT code, with a search for lower electronic states, 2 runs (116 to 135 atoms): 212 to 378 s each on 16 vCPUs (Intel Xeon).", "a run of our DFT code that needed more memory (135 atoms): 331 s on 16 vCPUs (AMD EPYC).", "rev-vdW-DF2 single point on a slab in our DFT code, with a search for lower electronic states (135 atoms): 497 s on 32 vCPUs (AMD EPYC).", "rev-vdW-DF2 force constants of an adsorbate by finite differences in our DFT code, 4 runs (135 atoms): 932 to 2,629 s each on 16 vCPUs (AMD EPYC, Intel Xeon)."]}